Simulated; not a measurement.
{"formula": "LaCuGa", "space_group": "P-6m2", "property": "relaxed structure and formation energy", "method": {"name": "r²SCAN", "program": "dft", "known_error": "On alloys and other crystals with few anions or none in our tests, it missed measured formation enthalpies by 0.05 eV per atom and volumes by 1.5% on average. Its competing phases and elements may have used any of our builds. Put on one zero, their energies agreed within 0.13 meV per atom in nine of ten, but about one magnetic run in fifty ended in another state."}, "notes": ["The hull is built from a list of measured and predicted phases of these elements, in the same method. Most of those were relaxed by a learned potential and then loosely by DFT, which in a few left the potential's cell as it was.", "In our tests the cohesive energies of 22 transition metals missed by 0.4 eV per atom on average, and a compound carries its elements' errors in proportion.", "The states at the Fermi level are averaged over about 0.1 eV.", "A label such as La1 counts that element's sites, in the structure's order.", "The formation energy is relative to double hcp La, fcc Cu and α-Ga."], "values": {"formation_energy_eV_per_atom": -0.487, "energy_above_hull_meV_per_atom": 20, "cohesive_energy_eV_per_atom": 4.04, "band_gap_eV": 0.0, "states_at_fermi_level_per_eV_per_atom": 0.52, "unenhanced_sommerfeld_coefficient_mJ_per_K2_per_mol_of_atoms": 1.22, "density_g_per_cm3": 6.82, "volume_Å3_per_atom": 22.09, "magnetic_order": "none", "dimensions_of_bonding": 3, "is_polar": false, "nearest_neighbours_Å": {"Cu–Ga": 2.58, "La–Ga": 3.17, "La–Cu": 3.2}, "neighbours": {"La1": "6 Cu at 3.20 Å, 6 Ga at 3.26 Å and 2 La at 3.84 Å", "La2": "6 Ga at 3.17 Å, 6 Cu at 3.23 Å and 2 La at 3.84 Å", "Cu": "3 Ga at 2.58 Å and 6 La (3 at 3.20 and 3 at 3.23 Å)", "Ga": "3 Cu at 2.58 Å and 6 La (3 at 3.17 and 3 at 3.26 Å)"}, "shortest_distances_of_other_pairs_Å": {"Ga–Ga": 3.7, "Cu–Cu": 3.79}, "lowest_mixture_of_other_formulas": [{"formula": "LaCu2", "space_group": "P6/mmm", "share_of_atoms": 0.5, "formation_energy_eV_per_atom": -0.195, "structure_is_from": "the Materials Project"}, {"formula": "LaGa2", "space_group": "P6/mmm", "share_of_atoms": 0.5, "formation_energy_eV_per_atom": -0.819, "structure_is_from": "the Materials Project"}], "energy_above_that_mixture_meV_per_atom": 20}, "structure": {"cell": {"a": 4.464, "c": 7.682}, "sites": [["La", "1a", 0, 0, 0], ["La", "1b", 0, 0, 0.5], ["Cu", "2h", "1/3", "2/3", 0.247], ["Ga", "2i", "2/3", "1/3", 0.259]], "relaxed_in": "r²SCAN", "before_relaxation": {"source": "a calculated one from the Alexandria database", "space_group": "P-6m2", "cell": {"a": 4.515, "c": 7.532}, "sites": [["La", "1a", 0, 0, 0], ["La", "1b", 0, 0, 0.5], ["Cu", "2h", "1/3", "2/3", 0.2444], ["Ga", "2i", "2/3", "1/3", 0.267]]}}, "notes_on_the_results": {"notes": ["DFT reaches this structure both by itself and after a learned potential has taken the relaxation's first steps. No distortion of lower symmetry was looked for, except any that an order of spins or orbitals brings, so the crystal may be unstable against one.", "Another structure of this formula, one built by analogy with a form of DyCuGa, in space group C2/m, lies 9 meV per atom above the crystal.", "No lower state came from starting with parallel or opposed spins."]}, "run_times": {"relaxation_and_ground_state": ["The learned potential PET-MAD, first guess at the structure, which DFT may not use (6 atoms): 13 s on 4 vCPUs (AMD EPYC).", "r²SCAN single point, 9 runs: from 10 s (6 atoms, 320 k-points, light settings) to 51 s (12 atoms, 192 k-points, spin-polarised, light settings) on 4 vCPUs (Intel Xeon), summing to 3.0 min.", "r²SCAN single point, 2 runs (12 atoms, 160 k-points, spin-polarised, light settings): 24 to 26 s each on 16 vCPUs (Intel Xeon).", "r²SCAN relaxation, 2 runs (6 atoms): 16 s (144 k-points, 5 steps) and 46 s (405 k-points, 10 steps) on 4 vCPUs (Intel Xeon).", "r²SCAN relaxation (6 atoms, 847 k-points, 8 steps): 39 s on 16 vCPUs (Intel Xeon).", "r²SCAN single point with band energies (6 atoms, 405 k-points, bands at 155 k-points): 21 s on 4 vCPUs (Intel Xeon).", "Together these used 42 vCPU-minutes."]}}